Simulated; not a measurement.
{"material": "amorphous SiO₂/largely crystalline HfO₂ with an oxide layer of 50% Al and 50% Dy", "family": "dipole layers between amorphous silica and largely crystalline hafnia", "design": {"dopant": "Al", "codopant": "Dy", "share": 50}, "added_cations_1e14_per_cm2": {"Al": 3.63, "Dy": 3.63}, "method": "Learned potentials made this structure. NEP89 quenched the two films, and PET-MAD relaxed them, and then, with every mass set to 25 u, melted the middle of the stack at 5000 K, held it at 3200 K for 4.5 ps, cooled it to 1400 K in 9 ps and then to 100 K, and relaxed it. r²SCAN in our DFT code at 500 eV (PAW, Γ point, dipole correction) then relaxed it for up to 12 steps, towards 0.12 eV/Å. Atoms tagged 0 stayed where the potentials put them, and those tagged 2 moved as one body. The undoped stacks' and crystalline oxides' values were calculated beforehand in our DFT code, with the same PAW files. A threshold shift is the vacuum step of a blank, which is the same stack with a layer of HfO₂, less this stack's. The learned potential is poor for open 4f shells, so it melted Y in place of Dy, and only the DFT relaxation tells the two apart. There Dy is trivalent, with its 4f electrons held in the core, so their levels are left out of the gap.", "check_against_measurements": "This method missed its check: for six elements, differences between mean shifts were 0.32 V off, where 0.25 was allowed and predicting no change gives 0.44. That supports a large change's direction, and not its size. The other quantities are unchecked. Measured with Al alone, in other stacks: +40 mV for each 10¹⁴/cm² (Suarez-Segovia et al., IEEE Electron Device Letters), and +0.12 V for 0.56 nm of its oxide (Zheng et al., IEEE Transactions on Electron Devices, 2022). Measured with Dy alone, in other stacks: about −0.25 V from a 1 nm cap, of which an unknown share reached the interface (Van Elshocht et al., Journal of Vacuum Science and Technology B 27, 209, 2009).", "limits": "There is no silicon channel, gate metal or fixed charge, and the layer was put at the interface by hand. The potentials have no explicit long-range electrostatics. PET-MAD's energies favour large dipoles more than r²SCAN's do, so it probably exaggerates differences between layers. The slab's free faces can set its gap. The melt's height is fixed by an assumed volume for each oxide, which the added thickness mostly repeats.", "note": "This is one small glass. Its step scatters from glass to glass by 0.6 to 1.2 V, depending on the layer, so only the mean of many is a prediction. A state's shares are as our DFT code divides it among the atoms, and another division would give other shares.", "caution": "Some of these results are doubtful; see the notes after them.", "zero_of_the_shifts": "The blank only adds HfO₂ to HfO₂, which should shift nothing, yet its vacuum step lies 0.26 ± 0.05 V from that of the stack with no layer, for an unknown cause. So the zero of these shifts is unsure by about that much, and those from the blank were mostly more negative than the measured ones. This layer's mean shift is negative from the blank and positive from the stack with no layer, so the calculation doesn't show which way it moves a threshold.", "threshold_shift_of_all_cells_V": {"mean": -0.203, "standard_error": 0.077, "cells": 127, "mean_from_the_stack_with_no_layer": 0.067}, "r2SCAN": {"vacuum_step_hafnia_less_silica_eV": -0.417, "slab_gap_eV": 4.16, "highest_filled_state_shares": {"O": 0.95, "Si": 0.0, "Hf": 0.05, "Al": 0.0, "Dy": 0.0}, "lowest_empty_state_shares": {"O": 0.65, "Si": 0.11, "Hf": 0.17, "Al": 0.02, "Dy": 0.05}, "threshold_shift_V": -1.527, "largest_force_left_eV_per_angstrom": 0.102, "dopants": {"Al": {"effective_coordination_number": 3.84, "oxygen_bond_angstrom": 1.755, "share_of_its_oxygens_on_Si": 0.38, "share_of_its_oxygens_on_Hf": 0.38}, "Dy": {"effective_coordination_number": 5.48, "oxygen_bond_angstrom": 2.277, "share_of_its_oxygens_on_Si": 0.25, "share_of_its_oxygens_on_Hf": 0.75}}, "Si_O_Si_bridges": 42, "oxygens_on_one_Si": 13, "O_O_bonds": 0}, "structure_from_the_learned_potentials": {"cell_angstrom": [10.5, 10.5, 29.0], "elements": "O O O O O Si Si O Si Si Si Si O O O O O O Si O O O Si O Si Si O Si Si O O O O O O Si O O O O Si O O O O Si Si Si O O O Si Si Si O O O O O O O Si O O O Si O O Si Si O O Hf Hf O Hf Hf O Hf O O O O O Hf O O O O Hf O O Hf Hf Hf Hf Hf O Hf O O Hf Hf O O O O O O O O Hf O O Hf O Hf O O O O O Hf O O Hf O O O O O Hf O O O O Hf O Hf O O O Hf O Al O O Al O O O Dy O Dy O Dy O Dy O O O Al O Al", "tags": "11100010101011010011110001001100010111001110101101010011110111000111000021212112221112111112212111112221211122222222222121111112212221112112122211111111111111111111", "positions_angstrom": [[6.954, 0.65, 9.299], [1.328, 7.814, 9.878], [2.169, 0.434, 11.298], [3.056, 2.138, 5.364], [9.836, 2.84, 7.657], [6.588, 8.017, 8.613], [0.637, 6.345, 10.007], [6.633, 6.939, 7.409], [2.808, 8.254, 9.435], [5.746, 5.693, 6.921], [6.194, 1.353, 10.545], [9.728, 3.36, 6.102], [8.44, 10.055, 13.316], [4.132, 0.53, 15.922], [7.892, 8.933, 8.459], [3.698, 10.033, 13.149], [4.562, 0.267, 6.531], [6.863, 2.815, 7.597], [6.491, 7.293, 11.719], [8.892, 10.042, 10.631], [4.851, 0.585, 11.047], [6.435, 7.353, 10.115], [1.737, 2.535, 6.198], [1.404, 1.349, 7.274], [3.181, 6.99, 6.777], [9.172, 9.122, 17.134], [0.522, 5.616, 8.606], [4.098, 9.515, 7.398], [0.96, 1.508, 11.286], [6.422, 8.81, 12.348], [2.936, 9.624, 8.549], [5.341, 8.984, 8.287], [10.031, 4.957, 6.227], [7.364, 1.399, 11.71], [1.696, 6.51, 6.376], [8.687, 0.441, 11.968], [3.602, 8.692, 10.813], [6.539, 1.624, 16.609], [3.284, 7.019, 8.411], [5.412, 4.876, 8.283], [5.661, 0.964, 15.416], [0.523, 1.767, 9.764], [7.846, 6.596, 12.424], [1.871, 3.975, 6.966], [1.576, 2.855, 12.002], [6.883, 3.196, 6.002], [1.346, 4.478, 12.301], [6.887, 6.152, 13.935], [3.531, 8.483, 6.275], [10.311, 4.769, 12.89], [0.426, 2.668, 5.242], [3.599, 10.162, 11.54], [5.512, 3.273, 8.397], [0.095, 1.511, 8.229], [9.684, 6.457, 10.611], [4.485, 8.055, 15.271], [2.52, 4.705, 13.362], [1.548, 5.384, 10.989], [6.562, 4.777, 5.872], [6.358, 10.094, 14.86], [9.665, 2.611, 15.014], [8.325, 10.298, 9.129], [9.449, 0.382, 8.131], [4.343, 6.039, 6.197], [8.344, 2.953, 5.394], [7.135, 9.183, 13.784], [5.656, 2.779, 9.948], [5.619, 6.319, 12.718], [0.892, 5.282, 7.067], [4.426, 1.811, 6.155], [4.299, 2.592, 7.578], [5.72, 2.302, 5.307], [7.424, 1.834, 23.328], [0.335, 0.284, 19.219], [2.171, 0.691, 23.748], [0.494, 3.632, 19.554], [3.923, 1.841, 23.328], [5.678, 9.547, 20.146], [0.445, 7.391, 19.627], [2.168, 5.945, 23.756], [0.421, 3.094, 21.749], [9.171, 8.384, 23.697], [2.498, 7.377, 19.517], [1.879, 9.74, 20.089], [4.682, 2.272, 19.828], [5.676, 0.691, 23.751], [7.229, 7.736, 14.598], [2.78, 5.807, 17.078], [5.486, 2.117, 14.314], [7.864, 1.844, 18.236], [9.096, 0.282, 17.206], [0.418, 5.62, 21.941], [3.919, 7.095, 23.325], [3.134, 9.474, 14.931], [9.172, 9.752, 22.219], [2.613, 1.955, 17.525], [7.387, 8.412, 19.713], [5.627, 4.285, 20.104], [7.391, 5.245, 19.441], [9.138, 4.397, 20.168], [9.169, 5.943, 23.758], [0.42, 1.837, 23.328], [5.672, 9.756, 22.223], [7.63, 3.77, 17.931], [5.671, 5.947, 23.755], [4.639, 8.226, 17.904], [1.209, 3.461, 17.592], [2.249, 4.484, 20.16], [7.424, 0.369, 21.93], [5.67, 3.133, 23.703], [9.172, 3.129, 23.711], [2.17, 9.758, 22.219], [2.168, 8.386, 23.691], [0.42, 8.346, 21.738], [7.422, 7.092, 23.328], [0.42, 0.373, 21.933], [9.171, 4.502, 22.236], [7.43, 3.092, 21.749], [5.667, 8.387, 23.697], [7.661, 8.529, 17.522], [3.922, 8.347, 21.739], [1.69, 1.876, 19.439], [0.188, 1.032, 15.609], [0.247, 5.277, 15.603], [0.409, 5.689, 18.607], [5.936, 7.506, 16.592], [9.655, 1.96, 19.176], [7.426, 8.341, 21.741], [3.92, 5.619, 21.942], [3.852, 0.642, 18.804], [3.924, 0.373, 21.935], [5.671, 4.507, 22.233], [2.173, 3.132, 23.703], [8.782, 6.933, 19.645], [9.128, 9.758, 20.085], [4.183, 3.21, 18.164], [0.419, 7.094, 23.325], [6.163, 6.869, 19.806], [3.81, 9.142, 19.465], [9.17, 0.686, 23.749], [6.47, 1.601, 19.526], [7.423, 5.619, 21.942], [2.168, 4.505, 22.232], [3.923, 3.094, 21.746], [1.142, 5.166, 17.07], [5.76, 5.845, 15.138], [1.918, 1.977, 15.464], [0.381, 8.428, 14.522], [7.988, 5.014, 14.412], [10.405, 8.689, 18.159], [10.124, 1.179, 12.164], [5.934, 3.919, 16.304], [1.2, 0.423, 17.337], [3.37, 2.683, 14.021], [3.925, 3.931, 15.534], [3.339, 6.042, 14.997], [1.957, 7.833, 15.023], [3.892, 5.696, 19.032], [10.377, 7.641, 13.131], [1.067, 10.126, 14.463], [9.6, 8.77, 15.656], [9.658, 4.34, 14.641], [5.999, 5.768, 17.61], [9.594, 6.414, 12.317]]}, "structure_after_r2SCAN": {"cell_angstrom": [10.5, 10.5, 29.0], "elements": "O O O O O Si Si O Si Si Si Si O O O O O O Si O O O Si O Si Si O Si Si O O O O O O Si O O O O Si O O O O Si Si Si O O O Si Si Si O O O O O O O Si O O O Si O O Si Si O O Hf Hf O Hf Hf O Hf O O O O O Hf O O O O Hf O O Hf Hf Hf Hf Hf O Hf O O Hf Hf O O O O O O O O Hf O O Hf O Hf O O O O O Hf O O Hf O O O O O Hf O O O O Hf O Hf O O O Hf O Al O O Al O O O Dy O Dy O Dy O Dy O O O Al O Al", "tags": "11100010101011010011110001001100010111001110101101010011110111000111000021212112221112111112212111112221211122222222222121111112212221112112122211111111111111111111", "positions_angstrom": [[6.945, 0.663, 9.266], [1.273, 7.861, 9.8], [2.154, 0.534, 11.281], [3.056, 2.138, 5.364], [9.836, 2.84, 7.657], [6.588, 8.017, 8.613], [0.571, 6.404, 9.982], [6.633, 6.939, 7.409], [2.779, 8.259, 9.426], [5.746, 5.693, 6.921], [6.174, 1.356, 10.514], [9.728, 3.36, 6.102], [8.419, 10.136, 13.296], [4.073, 0.776, 15.768], [7.892, 8.933, 8.459], [3.682, 10.106, 13.105], [4.562, 0.267, 6.531], [6.863, 2.815, 7.597], [6.455, 7.392, 11.717], [8.876, 10.078, 10.624], [4.827, 0.573, 10.958], [6.405, 7.384, 10.113], [1.737, 2.535, 6.198], [1.404, 1.349, 7.274], [3.181, 6.99, 6.777], [9.112, 9.344, 17.065], [0.522, 5.616, 8.606], [4.098, 9.515, 7.398], [0.934, 1.596, 11.282], [6.392, 8.927, 12.302], [2.936, 9.624, 8.549], [5.341, 8.984, 8.287], [10.031, 4.957, 6.227], [7.335, 1.436, 11.674], [1.696, 6.51, 6.376], [8.665, 0.499, 11.944], [3.527, 8.714, 10.82], [6.473, 1.844, 16.515], [3.284, 7.019, 8.411], [5.412, 4.876, 8.283], [5.62, 1.183, 15.301], [0.51, 1.822, 9.75], [7.797, 6.711, 12.433], [1.871, 3.975, 6.966], [1.489, 2.969, 11.992], [6.883, 3.196, 6.002], [1.255, 4.588, 12.315], [6.798, 6.296, 13.944], [3.531, 8.483, 6.275], [10.224, 4.915, 12.885], [0.426, 2.668, 5.242], [3.559, 10.211, 11.51], [5.512, 3.273, 8.397], [0.095, 1.511, 8.229], [9.616, 6.545, 10.57], [4.423, 8.247, 15.236], [2.428, 4.835, 13.366], [1.476, 5.488, 10.999], [6.562, 4.777, 5.872], [6.314, 10.289, 14.785], [9.578, 2.78, 14.988], [8.314, 10.306, 9.121], [9.449, 0.382, 8.131], [4.343, 6.039, 6.197], [8.344, 2.953, 5.394], [7.076, 9.322, 13.751], [5.647, 2.795, 9.944], [5.554, 6.452, 12.705], [0.892, 5.282, 7.067], [4.426, 1.811, 6.155], [4.299, 2.592, 7.578], [5.72, 2.302, 5.307], [7.351, 2.128, 23.261], [0.283, 0.559, 19.186], [2.098, 0.984, 23.68], [0.41, 3.908, 19.492], [3.85, 2.135, 23.261], [5.61, 9.828, 20.073], [0.364, 7.645, 19.589], [2.095, 6.238, 23.688], [0.348, 3.388, 21.682], [9.098, 8.678, 23.63], [2.423, 7.657, 19.444], [1.824, 10.025, 20.032], [4.614, 2.545, 19.768], [5.603, 0.984, 23.684], [7.157, 7.889, 14.578], [2.692, 6.05, 17.01], [5.445, 2.315, 14.179], [7.808, 2.091, 18.148], [9.017, 0.5, 17.098], [0.346, 5.913, 21.874], [3.846, 7.388, 23.258], [3.076, 9.642, 14.896], [9.099, 10.046, 22.152], [2.528, 2.249, 17.464], [7.319, 8.691, 19.656], [5.559, 4.559, 20.041], [7.317, 5.512, 19.378], [9.064, 4.674, 20.098], [9.096, 6.236, 23.691], [0.347, 2.131, 23.261], [5.6, 10.049, 22.156], [7.569, 4.012, 17.867], [5.598, 6.24, 23.688], [4.567, 8.498, 17.841], [1.126, 3.734, 17.526], [2.174, 4.775, 20.09], [7.351, 0.663, 21.863], [5.598, 3.426, 23.636], [9.099, 3.423, 23.644], [2.097, 10.052, 22.152], [2.095, 8.679, 23.624], [0.347, 8.639, 21.671], [7.349, 7.385, 23.26], [0.347, 0.666, 21.866], [9.098, 4.795, 22.169], [7.358, 3.386, 21.682], [5.594, 8.68, 23.63], [7.602, 8.756, 17.452], [3.849, 8.64, 21.672], [1.62, 2.162, 19.385], [0.115, 1.202, 15.563], [0.098, 5.498, 15.575], [0.324, 5.957, 18.544], [5.866, 7.73, 16.575], [9.588, 2.232, 19.071], [7.353, 8.635, 21.674], [3.847, 5.912, 21.875], [3.782, 0.92, 18.726], [3.852, 0.666, 21.868], [5.598, 4.8, 22.166], [2.1, 3.426, 23.636], [8.719, 7.213, 19.608], [9.045, 10.052, 20.012], [4.109, 3.492, 18.118], [0.346, 7.387, 23.258], [6.102, 7.148, 19.722], [3.744, 9.425, 19.402], [9.097, 0.979, 23.682], [6.398, 1.883, 19.422], [7.35, 5.912, 21.874], [2.095, 4.799, 22.165], [3.85, 3.388, 21.679], [1.042, 5.433, 17.01], [5.644, 6.034, 15.118], [1.816, 2.189, 15.422], [0.331, 8.616, 14.439], [7.859, 5.14, 14.441], [10.332, 8.946, 18.11], [10.087, 1.26, 12.134], [5.849, 4.133, 16.295], [1.131, 0.68, 17.302], [3.307, 2.823, 14.014], [3.829, 4.079, 15.528], [3.292, 6.211, 14.95], [1.897, 7.996, 14.928], [3.802, 5.955, 18.984], [10.324, 7.826, 13.043], [1.029, 10.31, 14.406], [9.569, 8.959, 15.6], [9.541, 4.504, 14.644], [5.913, 5.989, 17.574], [9.544, 6.56, 12.286]]}, "notes_on_the_results": {"known_limit": "Where our DFT code holds a lanthanide's 4f shell in the core, it uses pslibrary's PAW files with an added f projector. That projector was set by agreement with VASP, so a repeat in VASP isn't wholly independent. "}, "run_times": ["melt and quench of 2 cells with the learned potential PET-MAD, 64 runs (164 atoms): 2,225 to 6,183 s each on 4 vCPUs (AMD EPYC, Intel Xeon).", "r²SCAN relaxation in our DFT code, 128 runs (164 atoms): 113 to 864 s each on 16 vCPUs (AMD EPYC, Intel Xeon).", "HSE06 single point in our DFT code, 4 runs (164 atoms): 510 to 821 s each on 16 vCPUs (AMD EPYC, Intel Xeon)."]}